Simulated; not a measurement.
{"formula": "WMoSe3S", "space_group": "P3m1", "property": "effective masses", "method": {"name": "r²SCAN+rVV10 without spin–orbit coupling or phonons, as the bare bands' conductivity masses, averaged over each edge's carriers at 300 K", "program": "The DFT code and BoltzTraP2 26.3.1", "known_error": "In our tests against HSE06 with spin–orbit coupling, r²SCAN's mean masses were 8% off for the electrons of 12 semiconductors and 13% off for the holes of nine, which were mostly too light."}, "notes": ["A carrier's mass is the harmonic mean over directions.", "The distance to the next band is the least at one k-point, among the states within 0.1 eV of the edge.", "A density-of-states mass gives the effective density of states at 300 K, and can lie under the conductivity mass where a band isn't parabolic.", "Spin–orbit coupling on its heavy atoms can change the masses markedly.", "Values are capped at 50 mₑ. A heavier mass is only rough, and the interpolation's noise can make it far too light.", "Coordinates of k are in the reciprocal axes of the conventional cell."], "caution": "Some of these results are doubtful; see the notes after them.", "values": {"electron_mass_mₑ": 0.43, "electron_masses_by_direction_mₑ": {"in the ab plane": 0.29, "along c": "over 50"}, "electron_density_of_states_mass_mₑ": 0.95, "effective_density_of_conduction_states_at_300_K_per_cm3": 2.3e+19, "conduction_bottom_at": "K", "distance_to_the_next_conduction_band_eV": 0.59, "hole_mass_mₑ": 1.0, "hole_masses_by_direction_mₑ": {"in the ab plane": 0.72, "along c": 4.9}, "hole_density_of_states_mass_mₑ": 0.89, "effective_density_of_valence_states_at_300_K_per_cm3": 2.1e+19, "valence_top_at": "Γ", "distance_to_the_next_valence_band_eV": 0.08}, "structure": {"cell": {"a": 3.267, "c": 25.938}, "sites": [["W", "1a", 0, 0, 0], ["W", "1b", "1/3", "2/3", 0.2461], ["Mo", "1a", 0, 0, 0.5004], ["Mo", "1b", "1/3", "2/3", 0.7541], ["Se", "1a", 0, 0, 0.1815], ["Se", "1a", 0, 0, 0.3108], ["Se", "1a", 0, 0, 0.6897], ["Se", "1a", 0, 0, 0.8185], ["Se", "1b", "1/3", "2/3", 0.4359], ["Se", "1b", "1/3", "2/3", 0.5648], ["S", "1b", "1/3", "2/3", 0.059], ["S", "1b", "1/3", "2/3", 0.941]], "relaxed_in": "r²SCAN+rVV10", "starting_structure": "a calculated one from the Alexandria database"}, "ground_state": {"method": "r²SCAN+rVV10", "program": "dft", "energy_above_hull_meV_per_atom": 11, "magnetic_order": "none"}, "notes_on_the_results": {"notes": ["Electrons, whose edge lies at K: 0.29 mₑ in the ab plane and over 100000 along c, with a harmonic mean of 0.43. Their density-of-states mass, with all bands and valleys, is 0.95 mₑ. At the edge's own wavevector, the next band lies 0.67 eV higher. Among the states within 0.1 eV of the edge, that vertical distance falls to about 0.59 eV.", "With spin–orbit coupling the valence top is at a point near k = (0.33, 0.33, 0.06), so the holes' masses may differ from these.", "The remaining notes are on the crystal's structure and ground state.", "At its size, the gap in r²SCAN+rVV10 is typically 20 to 40% too narrow, by our tests, and can be under half the real one."]}, "run_times": {"this_property": ["r²SCAN+rVV10 single point with band energies, 5 runs (12 atoms, 144 k-points): from 9 s (bands at 42 k-points) to 40 s (bands at 320 k-points) on 16 vCPUs (AMD EPYC), summing to 2.0 min.", "r²SCAN+rVV10 single point with band energies, 2 runs (12 atoms, 144 k-points): 18 s (bands at 1 k-point) and 19 s (bands at 6 k-points) on 4 vCPUs (AMD EPYC).", "BoltzTraP2, band interpolation and Boltzmann transport (12 atoms, 4 bands, 238 irreducible k-points): 27 s on 4 vCPUs (AMD EPYC).", "Together these used 37 vCPU-minutes."]}}